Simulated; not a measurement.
{"series": "Si in place of the Ga on the dangling bonds in a stack of Al₂O₃ on In₀.₅Ga₀.₅As(110)", "what_changes": "the site", "about": "These values are gathered from the members' own records, and the series may have further members that aren't given here. A pair of members is compared in the methods that have both. The methods disagree on it if two put it in opposite orders, each by more than any stated margin, and it's otherwise too close to tell if one is within that margin. Signs are counted likewise. A percentage is null where the mean size is within the margin. Agreement between methods doesn't show that they're right.", "quantities": [{"quantity": "the energy that passivation takes up, in eV, with atoms exchanged with their elements and the Fermi level at mid-gap in In₀.₅Ga₀.₅As", "methods_and_checks": ["Plane-wave PAW DFT, with waves that fade out about a cutoff of 510 eV and end at 561, the one k-point (¼, ¼, ¼) and 0.01 eV of Gaussian smearing. The meta-GGA r²SCAN and the screened hybrid HSE06 each relaxed all the atoms, at a fixed lattice. The learned potential PET-MAD proposed the forms. Each defect is in its lowest held charge, and a group such as OH is whole unless a note says otherwise. A layer's band edges are calculated apart, in the same functional on a k-mesh, and lined up by the potential at its inner atoms. They are the bulk material's, and lack a thin layer's confinement, though a monolayer's are those of the lone sheet. A crystal's have r²SCAN's shift from spin–orbit coupling, which nothing else has, and a glass's lie in the tails of its bands. Against 10 measured activation energies of H₂'s reaction with dangling bonds and of the H's loss, with zero-point terms, HSE06 was 0.35 eV off on average (16% of their size). That missed our marks, but beat predicting no change between like cases. The others' mean misses were: HISS 0.36 eV (17%), r²SCAN 0.39 eV (18%). At the Si and Ge of a channel, its barriers counted from H₂ in the gas were on average 0.33 eV too low (21%), and its energies to free an H atom 0.48 eV too high (18%). Some of the measured barriers count from H₂ dissolved in the oxide, which could move that first error by 0.1 eV (6%) either way. Those are all in Si, SiGe, SiC or SiO₂, and no other material's, passivant's or step's energy was checked. r²SCAN's anharmonic X–H stretches were on average 2.6% from 12 measured ones, some of them on free surfaces. That failed our check, as it did no better between like cases than predicting no change. Against 10 measured levels of dangling bonds at Si and SiC under SiO₂, HSE06 was 0.58 eV off on average (28% of the gap). That failed our check, as it did no better between like cases than predicting no change. On Si its +1/0 levels were on average 0.31 eV too low (28%), and its 0/−1 levels 0.13 eV too high (12%). On SiC those of a C adatom over a second-layer C, which may not be the measured centre, were 2.01 eV too high (62%). Against 46 measured levels of main-group defects in bulk crystals, placed in the middle of such stacks' channels, HSE06 gave a value for 43, and was 0.13 eV off on average (7% of the gap). That missed our marks, but beat predicting no change between like cases. Against 24 measured levels of transition metals placed likewise, HSE06 was 0.18 eV off on average (13% of the gap). That passed our check. Against 9 measured levels in insulators, which are less surely assigned, HSE06 gave a value for 7, and was 0.54 eV off on average (8% of the insulator's calculated gap), mostly too low. That missed our marks, but beat predicting no change between like cases. Against 36 measured valence offsets at insulators, HSE06 was 0.73 eV off on average (36% of their size), mostly too low. That missed our marks, but beat predicting no change between like cases. HSE06's isotropic hyperfine couplings were a median of 22% from 9 measured ones. That missed our marks, but beat predicting no change between like cases. For Al₂O₃ on In₀.₅Ga₀.₅As(110), the HSE06 barrier for holes from In₀.₅Ga₀.₅As into amorphous Al₂O₃, as a mean over its interfaces, is 1.04 eV (39%) over one laboratory's measurement. For Al₂O₃ on In₀.₅Ga₀.₅As(110), the HSE06 barrier for electrons from the valence edge of In₀.₅Ga₀.₅As into amorphous Al₂O₃, as a mean over its interfaces, is 1.63 eV (48%) under the median of 2 laboratories' measurements. On Al₂O₃ on In₀.₅Ga₀.₅As(110): Its faces' As was allowed to bond to the film's metal but not to O, which sets a large dipole. Six As and two Ga atoms there are threefold. In HSE06 the film's bands, and probably its defects' levels with them, lie 1.5 eV lower against the channel than on a cation-terminated (001) face, and the barrier for electrons is 1.2 eV in place of 2.8. Measured barriers are nearer the latter."], "members": [{"member": "a dangling bond on Ga, backed by three As, at H110, 1.1 Å into the In₀.₅Ga₀.₅As from interface 1, the upper (110) face of In₀.₅Ga₀.₅As under Al₂O₃", "note": "At mid-gap HSE06 has the charge +1 when bare, and +1 with the passivant.", "HSE06": 1.18, "HISS": 1.26, "r²SCAN": 1.09}, {"member": "a dangling bond on Ga, backed by three As, at H118, 0.8 Å into the In₀.₅Ga₀.₅As from interface 2, the lower (110) face of In₀.₅Ga₀.₅As under Al₂O₃", "note": "At mid-gap HSE06 has the charge +1 when bare, and +1 with the passivant.", "HSE06": 1.33, "HISS": 1.42, "r²SCAN": 1.22}], "agreement": {"margin": 0.05, "all methods": {"on_each_member's_sign": {"agree": 2, "disagree": 0}, "on_each_pair's_order": {"agree": 1, "disagree": 0}}, "HISS against HSE06": {"on_each_member's_sign": {"agree": 2, "disagree": 0}, "on_each_pair's_order": {"agree": 1, "disagree": 0}, "mean_difference": 0.085, "mean_absolute_difference_as_percent_of_the_mean_size": 6.8, "mean_absolute_difference_in_changes_between_members_as_percent_of_their_mean_size": 6.7}, "r²SCAN against HSE06": {"on_each_member's_sign": {"agree": 2, "disagree": 0}, "on_each_pair's_order": {"agree": 1, "disagree": 0}, "mean_difference": -0.1, "mean_absolute_difference_as_percent_of_the_mean_size": 8.0, "mean_absolute_difference_in_changes_between_members_as_percent_of_their_mean_size": 13.3}}}, {"quantity": "the level +2/+1 with the passivant, in eV over the valence edge of In₀.₅Ga₀.₅As", "methods_and_checks": ["Plane-wave PAW DFT, with waves that fade out about a cutoff of 510 eV and end at 561, the one k-point (¼, ¼, ¼) and 0.01 eV of Gaussian smearing. The meta-GGA r²SCAN and the screened hybrid HSE06 each relaxed all the atoms, at a fixed lattice. The learned potential PET-MAD proposed the forms. Each defect is in its lowest held charge, and a group such as OH is whole unless a note says otherwise. A layer's band edges are calculated apart, in the same functional on a k-mesh, and lined up by the potential at its inner atoms. They are the bulk material's, and lack a thin layer's confinement, though a monolayer's are those of the lone sheet. A crystal's have r²SCAN's shift from spin–orbit coupling, which nothing else has, and a glass's lie in the tails of its bands. Against 10 measured activation energies of H₂'s reaction with dangling bonds and of the H's loss, with zero-point terms, HSE06 was 0.35 eV off on average (16% of their size). That missed our marks, but beat predicting no change between like cases. The others' mean misses were: HISS 0.36 eV (17%), r²SCAN 0.39 eV (18%). At the Si and Ge of a channel, its barriers counted from H₂ in the gas were on average 0.33 eV too low (21%), and its energies to free an H atom 0.48 eV too high (18%). Some of the measured barriers count from H₂ dissolved in the oxide, which could move that first error by 0.1 eV (6%) either way. Those are all in Si, SiGe, SiC or SiO₂, and no other material's, passivant's or step's energy was checked. r²SCAN's anharmonic X–H stretches were on average 2.6% from 12 measured ones, some of them on free surfaces. That failed our check, as it did no better between like cases than predicting no change. Against 10 measured levels of dangling bonds at Si and SiC under SiO₂, HSE06 was 0.58 eV off on average (28% of the gap). That failed our check, as it did no better between like cases than predicting no change. On Si its +1/0 levels were on average 0.31 eV too low (28%), and its 0/−1 levels 0.13 eV too high (12%). On SiC those of a C adatom over a second-layer C, which may not be the measured centre, were 2.01 eV too high (62%). Against 46 measured levels of main-group defects in bulk crystals, placed in the middle of such stacks' channels, HSE06 gave a value for 43, and was 0.13 eV off on average (7% of the gap). That missed our marks, but beat predicting no change between like cases. Against 24 measured levels of transition metals placed likewise, HSE06 was 0.18 eV off on average (13% of the gap). That passed our check. Against 9 measured levels in insulators, which are less surely assigned, HSE06 gave a value for 7, and was 0.54 eV off on average (8% of the insulator's calculated gap), mostly too low. That missed our marks, but beat predicting no change between like cases. Against 36 measured valence offsets at insulators, HSE06 was 0.73 eV off on average (36% of their size), mostly too low. That missed our marks, but beat predicting no change between like cases. HSE06's isotropic hyperfine couplings were a median of 22% from 9 measured ones. That missed our marks, but beat predicting no change between like cases. For Al₂O₃ on In₀.₅Ga₀.₅As(110), the HSE06 barrier for holes from In₀.₅Ga₀.₅As into amorphous Al₂O₃, as a mean over its interfaces, is 1.04 eV (39%) over one laboratory's measurement. For Al₂O₃ on In₀.₅Ga₀.₅As(110), the HSE06 barrier for electrons from the valence edge of In₀.₅Ga₀.₅As into amorphous Al₂O₃, as a mean over its interfaces, is 1.63 eV (48%) under the median of 2 laboratories' measurements. On Al₂O₃ on In₀.₅Ga₀.₅As(110): Its faces' As was allowed to bond to the film's metal but not to O, which sets a large dipole. Six As and two Ga atoms there are threefold. In HSE06 the film's bands, and probably its defects' levels with them, lie 1.5 eV lower against the channel than on a cation-terminated (001) face, and the barrier for electrons is 1.2 eV in place of 2.8. Measured barriers are nearer the latter."], "members": [{"member": "a dangling bond on Ga, backed by three As, at H110, 1.1 Å into the In₀.₅Ga₀.₅As from interface 1, the upper (110) face of In₀.₅Ga₀.₅As under Al₂O₃", "HSE06": -0.01, "HISS": 0.02, "TASK": -0.13, "r²SCAN": -0.22}, {"member": "a dangling bond on Ga, backed by three As, at H118, 0.8 Å into the In₀.₅Ga₀.₅As from interface 2, the lower (110) face of In₀.₅Ga₀.₅As under Al₂O₃", "HSE06": 0.11, "HISS": 0.19, "TASK": -0.05, "r²SCAN": -0.1}], "agreement": {"margin": 0.05, "HISS against HSE06": {"on_each_member's_sign": {"agree": 1, "disagree": 0, "too_close_to_tell": 1}, "on_each_pair's_order": {"agree": 1, "disagree": 0}, "mean_difference": 0.055, "mean_absolute_difference_as_percent_of_the_mean_size": 91.7, "mean_absolute_difference_in_changes_between_members_as_percent_of_their_mean_size": 41.7}, "TASK against HSE06": {"on_each_member's_sign": {"agree": 0, "disagree": 0, "too_close_to_tell": 2}, "on_each_pair's_order": {"agree": 1, "disagree": 0}, "mean_difference": -0.14, "mean_absolute_difference_as_percent_of_the_mean_size": 233.3, "mean_absolute_difference_in_changes_between_members_as_percent_of_their_mean_size": 33.3}, "r²SCAN against HSE06": {"on_each_member's_sign": {"agree": 0, "disagree": 1, "too_close_to_tell": 1}, "on_each_pair's_order": {"agree": 1, "disagree": 0}, "mean_difference": -0.21, "mean_absolute_difference_as_percent_of_the_mean_size": 350.0, "mean_absolute_difference_in_changes_between_members_as_percent_of_their_mean_size": 0.0}}}, {"quantity": "the level +1/0 with the passivant, in eV over the valence edge of In₀.₅Ga₀.₅As", "methods_and_checks": ["Plane-wave PAW DFT, with waves that fade out about a cutoff of 510 eV and end at 561, the one k-point (¼, ¼, ¼) and 0.01 eV of Gaussian smearing. The meta-GGA r²SCAN and the screened hybrid HSE06 each relaxed all the atoms, at a fixed lattice. The learned potential PET-MAD proposed the forms. Each defect is in its lowest held charge, and a group such as OH is whole unless a note says otherwise. A layer's band edges are calculated apart, in the same functional on a k-mesh, and lined up by the potential at its inner atoms. They are the bulk material's, and lack a thin layer's confinement, though a monolayer's are those of the lone sheet. A crystal's have r²SCAN's shift from spin–orbit coupling, which nothing else has, and a glass's lie in the tails of its bands. Against 10 measured activation energies of H₂'s reaction with dangling bonds and of the H's loss, with zero-point terms, HSE06 was 0.35 eV off on average (16% of their size). That missed our marks, but beat predicting no change between like cases. The others' mean misses were: HISS 0.36 eV (17%), r²SCAN 0.39 eV (18%). At the Si and Ge of a channel, its barriers counted from H₂ in the gas were on average 0.33 eV too low (21%), and its energies to free an H atom 0.48 eV too high (18%). Some of the measured barriers count from H₂ dissolved in the oxide, which could move that first error by 0.1 eV (6%) either way. Those are all in Si, SiGe, SiC or SiO₂, and no other material's, passivant's or step's energy was checked. r²SCAN's anharmonic X–H stretches were on average 2.6% from 12 measured ones, some of them on free surfaces. That failed our check, as it did no better between like cases than predicting no change. Against 10 measured levels of dangling bonds at Si and SiC under SiO₂, HSE06 was 0.58 eV off on average (28% of the gap). That failed our check, as it did no better between like cases than predicting no change. On Si its +1/0 levels were on average 0.31 eV too low (28%), and its 0/−1 levels 0.13 eV too high (12%). On SiC those of a C adatom over a second-layer C, which may not be the measured centre, were 2.01 eV too high (62%). Against 46 measured levels of main-group defects in bulk crystals, placed in the middle of such stacks' channels, HSE06 gave a value for 43, and was 0.13 eV off on average (7% of the gap). That missed our marks, but beat predicting no change between like cases. Against 24 measured levels of transition metals placed likewise, HSE06 was 0.18 eV off on average (13% of the gap). That passed our check. Against 9 measured levels in insulators, which are less surely assigned, HSE06 gave a value for 7, and was 0.54 eV off on average (8% of the insulator's calculated gap), mostly too low. That missed our marks, but beat predicting no change between like cases. Against 36 measured valence offsets at insulators, HSE06 was 0.73 eV off on average (36% of their size), mostly too low. That missed our marks, but beat predicting no change between like cases. HSE06's isotropic hyperfine couplings were a median of 22% from 9 measured ones. That missed our marks, but beat predicting no change between like cases. For Al₂O₃ on In₀.₅Ga₀.₅As(110), the HSE06 barrier for holes from In₀.₅Ga₀.₅As into amorphous Al₂O₃, as a mean over its interfaces, is 1.04 eV (39%) over one laboratory's measurement. For Al₂O₃ on In₀.₅Ga₀.₅As(110), the HSE06 barrier for electrons from the valence edge of In₀.₅Ga₀.₅As into amorphous Al₂O₃, as a mean over its interfaces, is 1.63 eV (48%) under the median of 2 laboratories' measurements. On Al₂O₃ on In₀.₅Ga₀.₅As(110): Its faces' As was allowed to bond to the film's metal but not to O, which sets a large dipole. Six As and two Ga atoms there are threefold. In HSE06 the film's bands, and probably its defects' levels with them, lie 1.5 eV lower against the channel than on a cation-terminated (001) face, and the barrier for electrons is 1.2 eV in place of 2.8. Measured barriers are nearer the latter."], "members": [{"member": "a dangling bond on Ga, backed by three As, at H110, 1.1 Å into the In₀.₅Ga₀.₅As from interface 1, the upper (110) face of In₀.₅Ga₀.₅As under Al₂O₃", "HSE06": 0.28, "HISS": 0.46, "TASK": 0.24, "r²SCAN": 0.12}, {"member": "a dangling bond on Ga, backed by three As, at H118, 0.8 Å into the In₀.₅Ga₀.₅As from interface 2, the lower (110) face of In₀.₅Ga₀.₅As under Al₂O₃", "HSE06": 0.52, "HISS": 0.76, "TASK": 0.51, "r²SCAN": 0.32}], "agreement": {"margin": 0.05, "HISS against HSE06": {"on_each_member's_sign": {"agree": 2, "disagree": 0}, "on_each_pair's_order": {"agree": 1, "disagree": 0}, "mean_difference": 0.21, "mean_absolute_difference_as_percent_of_the_mean_size": 52.5, "mean_absolute_difference_in_changes_between_members_as_percent_of_their_mean_size": 25.0}, "TASK against HSE06": {"on_each_member's_sign": {"agree": 2, "disagree": 0}, "on_each_pair's_order": {"agree": 1, "disagree": 0}, "mean_difference": -0.025, "mean_absolute_difference_as_percent_of_the_mean_size": 6.3, "mean_absolute_difference_in_changes_between_members_as_percent_of_their_mean_size": 12.5}, "r²SCAN against HSE06": {"on_each_member's_sign": {"agree": 2, "disagree": 0}, "on_each_pair's_order": {"agree": 1, "disagree": 0}, "mean_difference": -0.18, "mean_absolute_difference_as_percent_of_the_mean_size": 45.0, "mean_absolute_difference_in_changes_between_members_as_percent_of_their_mean_size": 16.7}}}]}